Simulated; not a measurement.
{"formula": "NaLiPaTe3", "space_group": "Cmcm", "property": "band gap", "method": {"name": "HSE06, without phonons or spin–orbit coupling", "program": "dft", "known_error": "We have no test on such magnets, and in our tests on four magnetic dioxides of actinides HSE06 missed the measured gap by 0.3 eV on average."}, "notes": ["Whether the gap is direct is judged in the zone of the magnetic cell, which is twice as large as the crystal's primitive cell and folds its bands.", "Spin–orbit coupling, which is left out, splits a partly filled f shell, and may change this gap markedly.", "The remaining notes are on the crystal's structure and ground state.", "Few compounds of Pa have been made, so a missing competing phase is likelier than usual.", "A partly filled 5f shell has several states in r²SCAN, and a calculation can end in one that is up to 0.1 eV per atom above the lowest, with another gap and another ranking of the magnetic orders.", "r²SCAN+rVV10 can choose the wrong magnetic order, or give one to a crystal that really has none."], "caution": "The crystal's structure or ground state is in some doubt; see the notes after the results.", "values": {"band_gap_eV": 2.1, "gap_type": "indirect", "least_direct_gap_eV": 2.27, "band_gap_with_spin_orbit_eV": null}, "structure": {"cell": {"a": 4.453, "b": 14.278, "c": 11.619}, "sites": [["Na", "4c", 0, 0.2462, 0.25], ["Li", "4c", 0, 0.5225, 0.25], ["Pa", "4a", 0, 0, 0], ["Te", "4c", 0, 0.9146, 0.25], ["Te", "8f", 0, 0.3609, 0.5659]], "relaxed_in": "r²SCAN+rVV10", "starting_structure": "a calculated one from the Open Quantum Materials Database"}, "ground_state": {"method": "r²SCAN+rVV10", "program": "dft", "energy_above_hull_meV_per_atom": 42, "band_gap_eV": 0.82, "band_gap_with_spin_orbit_eV": 0.66, "magnetic_order": "antiferromagnetic"}, "notes_on_the_results": {"notes": ["HSE06 with spin–orbit coupling isn't set up here for magnets. The change that the coupling makes in r²SCAN+rVV10 would leave a gap of 1.95 eV, but what it does to this partly filled shell there needn't hold in HSE06.", "The remaining notes are on the crystal's structure and ground state.", "The ground state's moments on protactinium are the spins alone, without the orbital moments that spin–orbit coupling brings. The real moments on protactinium, and their order, may be quite different, or they may vanish.", "The ground state's band edges weren't searched for again with spin–orbit coupling, so its gap with that may be too wide."]}, "run_times": {"this_property": ["HSE06 single point with band energies, 2 runs (24 atoms, 12 k-points, bands at 9 k-points, spin-polarised): 20 to 21 min each on 32 vCPUs (Intel Xeon).", "PBEsol+U single point, with its SCF unconverged (24 atoms, 4 k-points, spin-polarised): 2.8 min on 4 vCPUs (Intel Xeon).", "PBEsol+U single point, 2 runs (24 atoms, 4 k-points, spin-polarised): 44 s to 3.5 min each on 4 vCPUs (Intel Xeon).", "PBEsol+U search for the lowest filling of the orbitals (24 atoms, 4 k-points, spin-polarised, light settings): 13 min on 4 vCPUs (Intel Xeon).", "Together these used 23 vCPU-hours."]}}